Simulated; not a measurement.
{"material": "amorphous Ag₂₅Se₇₅", "nominal_atomic_percent": {"Ag": 25.0, "Se": 75.0}, "how_its_cells_were_made": "The learned potential PET-MAD-S 1.6 cooled 6 melts of about 100 atoms (starting temperature 700 to 800 K) at 5.5 to 6.2 K/ps, under 1 GPa and with its pressure corrected to DFT's, to 45% of their starting temperature, and then to 300 K in a few ps. VASP, in r²SCAN+rVV10 without spin, then relaxed each glass's atoms and volume at 0 K. The melts were cooled under a load, which was chosen to bring six trial glasses near their measured densities. So fast a quench leaves more disorder than a real glass has, and the composition may really crystallise or unmix.", "cell": "Number 6 of 6. One cell's values scatter about the glass's.", "atoms_in_the_cell": {"Ag": 26, "Se": 77}, "structure": {"method": "A learned potential's quench, last relaxed in r²SCAN+rVV10 by our DFT code.", "cubic_cell_side_angstrom": 13.714, "positions_angstrom": {"Ag": [[10.99, 12.27, 7.87], [8.15, 11.28, 11.31], [8.78, 2.31, 11.35], [8.7, 1.98, 8.46], [1.77, 7.53, 5.18], [11.53, 7.24, 11.48], [12.09, 9.94, 5.28], [9.62, 2.18, 3.0], [5.42, 4.1, 8.77], [0.97, 8.5, 8.87], [0.38, 0.4, 10.86], [5.29, 4.45, 5.96], [2.01, 12.37, 12.82], [4.54, 4.96, 11.92], [7.79, 7.21, 0.09], [5.89, 10.99, 5.82], [9.42, 6.66, 8.09], [9.55, 8.02, 5.35], [2.16, 3.53, 13.23], [11.89, 4.17, 6.04], [7.76, 10.28, 1.08], [4.06, 12.0, 2.5], [2.46, 5.7, 3.04], [10.43, 12.9, 12.5], [2.62, 8.16, 12.52], [11.25, 2.64, 0.51]], "Se": [[9.36, 4.16, 13.28], [10.64, 10.98, 3.31], [8.61, 11.69, 4.62], [8.73, 0.26, 4.89], [10.37, 0.21, 1.3], [12.53, 5.18, 12.73], [10.1, 7.48, 1.48], [5.73, 2.57, 3.56], [1.44, 11.76, 10.26], [2.67, 4.02, 8.23], [8.48, 8.47, 2.96], [4.66, 2.2, 1.56], [2.14, 6.09, 0.55], [13.07, 7.55, 7.06], [0.13, 13.62, 0.39], [13.44, 1.65, 7.43], [4.85, 11.22, 12.57], [11.11, 8.72, 7.63], [1.08, 4.94, 5.15], [7.11, 8.72, 6.16], [4.91, 6.58, 3.86], [8.89, 11.0, 8.81], [5.95, 6.46, 9.75], [2.09, 11.42, 4.07], [5.89, 5.49, 0.37], [13.31, 9.04, 12.14], [12.93, 3.66, 2.44], [3.12, 10.27, 0.21], [10.47, 5.47, 2.67], [8.96, 7.7, 11.5], [4.18, 6.82, 6.17], [1.58, 2.82, 2.21], [7.25, 3.53, 0.41], [13.19, 10.43, 10.16], [7.76, 3.97, 3.04], [3.12, 9.77, 5.53], [11.76, 12.99, 3.0], [7.85, 13.68, 12.4], [0.98, 10.08, 2.43], [6.41, 2.3, 7.0], [7.46, 8.48, 8.41], [2.34, 10.64, 7.74], [4.36, 8.53, 2.57], [10.9, 2.04, 9.94], [6.14, 2.88, 11.04], [9.98, 10.25, 13.19], [4.62, 0.75, 7.08], [11.26, 5.47, 9.59], [1.55, 1.95, 8.88], [11.49, 6.45, 4.6], [13.35, 11.67, 6.89], [1.31, 0.58, 2.5], [2.24, 4.98, 10.71], [9.26, 4.28, 6.95], [7.33, 13.23, 0.96], [7.83, 5.23, 5.38], [13.05, 5.25, 8.19], [4.98, 13.55, 0.68], [6.55, 9.55, 12.5], [13.51, 1.91, 12.97], [5.43, 11.73, 9.53], [8.07, 5.72, 10.51], [7.13, 12.32, 7.93], [13.5, 6.46, 0.68], [10.25, 0.77, 6.61], [2.78, 7.24, 10.15], [0.35, 13.7, 5.9], [4.45, 9.8, 8.67], [4.71, 13.17, 5.14], [2.73, 3.38, 5.73], [13.54, 8.36, 3.6], [12.03, 2.38, 4.16], [5.99, 10.17, 3.13], [11.56, 13.5, 10.27], [2.93, 1.2, 12.07], [12.28, 10.37, 0.09], [4.75, 1.06, 10.59]]}}, "density": {"method": "The volume that VASP's r²SCAN+rVV10 gave after the learned potential's quench.", "known_error": "It was about 4% under the measured density in 32 chalcogenide glasses and films.", "g_per_cm3": 5.72}, "thermal_conductivity": {"method": "Calculated by the harmonic theory of Allen and Feldman, in r²SCAN+rVV10 without spin, by our plane-wave PAW DFT code. That relaxed the cell's atoms again at its volume, to 0.003 eV/Å, and found its force constants by perturbation theory, at 420 eV and Γ. They were interpolated to 4×4×4 wavevectors. The long-ranged forces of the Born charges are left out in this cell, where the filled and empty levels at that k-point, which may be a defect's, lie within 0.5 eV, and the levels there are smeared by 0.05 eV. A mode's diffusivity sums its couplings to the others by the heat flux, and we gave that sum's delta function a Gaussian's standard deviation of 0.33 meV, which is four spacings of the lower half of the modes. The modes have Bose–Einstein statistics, and the structure is frozen at every temperature. Anharmonicity, the long free paths of sound waves, any electrons' heat and a film's interfaces are left out.", "known_error": "It usually reads low, and it failed its check on changes. For about 35 chalcogenide glasses and films at room temperature, it gave a median of about 0.75 of the measured value, and 0.6 to 1.15 for eight in ten. Most bulk selenides read about 0.7, as did Ge₂Sb₂Te₅, the best-measured film, while one laboratory's films and two Te-rich glasses mostly read high. It followed the changes among bulk Ge–Ga–Se glasses, but among like tellurides it did worse than assuming none. Other temperatures are unchecked, and many such glasses soften or crystallise below 600 K.", "cautions": ["Some of these results are doubtful; see the notes after them."], "at_300_k_w_per_m_k": 0.187, "along_x_y_and_z_at_300_k_w_per_m_k": [0.194, 0.178, 0.188], "by_temperature_w_per_m_k": {"100 K": 0.171, "150 K": 0.18, "200 K": 0.184, "250 K": 0.186, "300 K": 0.187, "400 K": 0.188, "500 K": 0.188, "600 K": 0.188}, "notes_on_the_results": {"cautions": ["In this cell, some interpolated modes away from Γ are imaginary, and are left out."]}}, "run_times": ["r²SCAN+rVV10 relaxation, perturbation theory and Allen–Feldman sums in our DFT code (103 atoms): 4,040 s on 16 vCPUs (AMD EPYC)."]}